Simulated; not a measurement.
{"formula": "CaSc2VO6", "space_group": "P1", "property": "spontaneous polarisation and its reversal", "method": {"name": "r²SCAN+U (U = 1 eV on V), by the Berry phase along a path from a relaxed non-polar structure, at 0 K", "program": "The DFT code, with our own scripts for that structure, the path, the branch and the barrier", "known_error": "In our tests on 22 ferroelectric phases, the polarisation at 0 K was typically 28% from the one measured at finite temperature and usually too high, by half or more in all five with barriers under 5 meV per atom. At worst it was 6.6 times the measured one in SrBi₂Ta₂O₉ and 3.5 times in Sn₂P₂S₆, or 1.9 and 2.3 times other published values, which we took up only after seeing those misses. No measurement tests the barrier or the field."}, "notes": ["The polarisation is the change from the reference, a non-polar structure halfway to the reversed crystal, on the one branch that the Berry phase follows over 10 points of a path from there to the crystal, which are interpolated and not relaxed. It is the charge that this route carries, and one that moves other atoms, or turns whole molecules, can give another size or the opposite sign.", "The components add as vectors along the cell's oblique axes, and so aren't projections.", "The shifts of the crystal's sites run from the reference to the crystal, and are measured from the mean of the O atoms.", "References were sought only in the crystal's primitive cell. An antipolar order that needs a larger cell wasn't tried, and could lie far lower, even below the crystal.", "The remaining notes are on the crystal's structure and ground state.", "r²SCAN+U can choose the wrong magnetic order, or give one to a crystal that really has none.", "A U can give moments to a compound with one d electron that really has none, as it does the metal SrVO₃, and VO₂, whose ions really pair."], "caution": "Some of these results are doubtful; see the notes after them.", "structure": {"cell": {"a": 5.295, "b": 5.345, "c": 5.648, "alpha": 61.93, "beta": 62.82, "gamma": 60.61}, "sites": [["Ca", "1a", 0, 0, 0], ["Sc", "1a", 0.217, 0.2121, 0.3458], ["Sc", "1a", 0.7186, 0.7298, 0.8235], ["V", "1a", 0.5182, 0.527, 0.4357], ["O", "1a", 0.1313, 0.7916, 0.6227], ["O", "1a", 0.3564, 0.5729, 0.1585], ["O", "1a", 0.4289, 0.1395, 0.6307], ["O", "1a", 0.5697, 0.912, 0.1523], ["O", "1a", 0.7698, 0.4417, 0.6241], ["O", "1a", 0.9065, 0.3618, 0.1507]], "relaxed_in": "r²SCAN+U (U = 1 eV on V)", "starting_structure": "a calculated one from the Alexandria database"}, "values": {"spontaneous_polarisation_μC_per_cm2": 102, "switching_barrier_upper_bound_meV_per_atom": 202, "polar_well_depth_upper_bound_meV_per_atom": null, "ideal_switching_field_upper_bound_MV_per_cm": null, "its_components_along_the_axes_μC_per_cm2": {"a": -28.1, "b": -35.3, "c": 120}, "quanta_between_branches_μC_per_cm2": {"a": 72.2, "b": 72.9, "c": 77.0}, "shifts_along_the_polarisation_Å": {"Ca": 0.53, "Sc1": 1.64, "Sc2": 0.21, "V": 0.22, "O1": -0.13, "O2": 0.12, "O3": -0.13, "O4": 0.11, "O5": -0.09, "O6": 0.12}, "reference_band_gap_eV": 1.11, "reference_energy_above_the_crystal_meV_per_atom": null, "reference_structure": {"space_group": "P-1", "cell": {"a": 5.493, "b": 5.503, "c": 5.544, "alpha": 90.99, "beta": 117.88, "gamma": 119.71}, "sites": [["Ca", "1a", 0, 0, 0], ["Sc", "2i", 0.4139, 0.7067, 0.1112], ["V", "1g", 0, 0.5, 0.5], ["O", "2i", 0.1072, 0.4269, 0.2428], ["O", "2i", 0.1877, 0.3122, 0.7619], ["O", "2i", 0.452, 0.8706, 0.7637]]}}, "ground_state": {"method": "r²SCAN+U", "program": "dft", "energy_above_hull_meV_per_atom": 94, "magnetic_order": "ferromagnetic", "kind_of_order_is_decided_in_this_method": false}, "notes_on_the_results": {"notes": ["Relaxed with its symmetry held, the reference came out 64.6 meV per atom above the crystal. It is given with its own axes, origin and order of sites.", "The path has a hump, 45% of the way from the crystal to the reference. It may be far smaller or absent on a better path, and another route could be easier. Without the hump, the barrier would be the reference's own height.", "The ideal field, which is too unsure to be given as a value, came out as at most 123 MV/cm, from the path's steepest slope of the energy against the polarisation, with the whole crystal turning over at once. Real crystals switch at far lower fields, by moving the walls between domains, if they don't break down first.", "The path has a gap at every point that was calculated.", "With a U this crystal's electrons have several states, which weren't searched again in the reference. That could therefore lie lower, so its energy, the well's depth and the field aren't given as values. Where a reference slides back into the crystal, it is relaxed again from a symmetric filling of the orbitals, which can leave it tens of meV per atom too high.", "The remaining notes are on the crystal's structure and ground state.", "The magnetic order is undecided, since the lowest states are too close to rank with confidence.", "The gap depends on the order: in r²SCAN+U and on the same k-points, another state, with opposed spins and no net moment, has a gap that is 0.10 eV wider."]}, "run_times": {"this_property": ["r²SCAN+U relaxation, 2 runs (10 atoms, spin-polarised): 15 s (7×7×7 k-mesh, 2 steps) and 40 s (100 k-points, 12 steps) on 16 vCPUs.", "r²SCAN+U single point with band energies, 2 runs (10 atoms, 7×7×7 k-mesh, spin-polarised): 28 s (bands at 14 k-points) and 46 s (bands at 264 k-points) on 16 vCPUs (Intel Xeon).", "r²SCAN+U single point with Berry-phase polarisation, 12 runs (10 atoms, 392 k-points, spin-polarised): 22 to 67 s each on 16 vCPUs, summing to 8.2 min.", "Together these used 2.8 vCPU-hours."]}}